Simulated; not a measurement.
{"formula": "Ag5AlCl8", "space_group": "I-4m2", "property": "band gap", "method": {"name": "HSE06, without phonons or spin–orbit coupling, but for the values that name the coupling", "program": "dft", "known_error": "In our tests on 80 compounds of Cu or Ag, HSE06 missed the measured gap by 0.35 eV on average, and was usually too narrow."}, "notes": ["HSE06's band edges were sought on its k-mesh, at points where the ground state's bands lie at or near their edges, and where its own levels pointed to a narrower gap. So a place that symmetry doesn't fix is usually taken from those bands, and is only rough.", "Coordinates of k are in the reciprocal axes of the conventional cell."], "structure": {"cell": {"a": 8.053, "c": 11.951}, "sites": [["Ag", "2a", 0, 0, 0], ["Ag", "8h", 0.3169, 0.8169, 0.25], ["Al", "2c", 0, 0.5, 0.25], ["Cl", "8i", 0.2851, 0, 0.0864], ["Cl", "8i", 0.2719, 0, 0.6549]], "relaxed_in": "r²SCAN+rVV10", "starting_structure": "a calculated one from the Alexandria database"}, "values": {"band_gap_eV": 3.19, "gap_type": "indirect", "valence_top_at": "near k = (0.27, 0.27, 0)", "conduction_bottom_at": "Γ", "least_direct_gap_eV": 3.22, "least_direct_gap_at": "Γ", "band_gap_with_spin_orbit_eV": 3.16}, "ground_state": {"method": "r²SCAN+rVV10", "program": "dft", "energy_above_hull_meV_per_atom": 102, "band_gap_eV": 2.14, "magnetic_order": "none"}, "notes_on_the_results": {"notes": ["At their nearest, the two edges' k-points lie 0.29 Å⁻¹ apart.", "The gap with spin–orbit coupling is HSE06's, less the 0.03 eV that the coupling takes from the gap in r²SCAN on this structure."]}, "run_times": {"this_property": ["HSE06 single point with band energies (14 atoms, 3×3×3 k-mesh, bands at 4 k-points): 44 s on 16 vCPUs (Intel Xeon).", "r²SCAN single point, 2 runs (14 atoms): 16 s (3×3×3 k-mesh) and 17 s (5×5×5 k-mesh) on 4 vCPUs.", "r²SCAN single point with band energies, 2 runs (14 atoms, 3×3×3 k-mesh): 19 s (bands at 37 k-points) and 23 s (bands at 10 k-points) on 4 vCPUs.", "r²SCAN+SOC single point with band energies (14 atoms, 3×3×3 k-mesh, with a search for the band edges over many further k-points): 52 s on 16 vCPUs (Intel Xeon).", "Together these used 31 vCPU-minutes.", "Of these, the runs added for a study of the band edges with spin–orbit coupling (methods run: r²SCAN, r²SCAN+SOC) used 19 vCPU-minutes.", "A calculation may also rest on runs that weren't added for it."]}}